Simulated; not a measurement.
{"material": "amorphous Sm₀.₉Zr₀.₁O₁.₅₅ on 4H-SiC", "family": "amorphous insulators on GaN and silicon carbide", "design": {"channel": "4H-SiC", "host": "Sm", "guest": "Zr", "share": 0.1, "nitrogen": 0}, "what": "one periodic stack of partly crystallised Sm₀.₉Zr₀.₁O₁.₅₅ and 4H-SiC(0001), with two interfaces", "formula": "Sm32Zr3C120H24O66Si120", "method": "Quenched from the melt with the learned potential PET-MAD, and partly relaxed in r²SCAN (our DFT code) with the channel's inner planes held. The barriers use this stack's line-up, HSE06 edges for the channel, and dielectric-dependent PBE0 edges for the vibrating glass. The channel is two mirrored halves, whose backs are capped with hydrogen and face each other across a gap.", "check_against_measurements": {"summary": "Barriers for holes were compared with 18 photoemission values from three groups, mostly of simple oxides on GaN. A change of insulator within one group's values was 0.63 eV off, against 1.03 eV for predicting no change, but among the metal oxides alone it was hardly better than predicting no change. Barriers for electrons failed the same check (1.6 eV off, no better than no change), and oxynitrides, the interface's own dipole and the other properties are unchecked.", "properties": {"barrier for holes": {"bar": "missed, with an error in a change of 0.63 eV, where 0.5 was allowed and predicting no change gives 1.03", "least_change_taken_as_resolved": "0.65 eV"}}, "failed": {"barrier for electrons": "an error in a change of 1.63 eV, against a bar of 0.50 and 1.60 for predicting no change"}}, "known_limit": "Against 12 measured cases on GaN and SiC, ten of this method's conduction edges were within about 0.8 eV, as often high as low. MgO's was about 3 eV too low, and that of an oxide of Al and Ti 1.5 eV too high. So a change in the barrier for electrons between insulators was no better than predicting none. Where our DFT code holds a lanthanide's 4f shell in the core, it uses pslibrary's PAW files with an added f projector. That projector was set by agreement with VASP, so a repeat in VASP isn't wholly independent.", "caveats": ["The learned potential treated Sm as Y. DFT has Sm with its 4f shell in the core, so the edges leave out any 4f levels.", "By our own rule, a cell is partly crystallised if its cations' strongest Bragg peak is over half a perfect crystal's. Glassy ones have 0.15 to 0.4 of it, and some lie between.", "The hybrid's gaps of these glasses can miss those of real films by about 2 eV either way. Silica's is 9.9 eV against a measured 8.9 (Afanas'ev and Stesmans, 2000), and MgO's barriers on GaN are 2.3 eV for holes and 0.1 for electrons, against a measured 1.2 and 2.8 (Supardan and colleagues, 2019)."], "caution": "Some of these results are doubtful; see the notes after them.", "quench_ps": 13.8, "partly_crystallised": true, "strongest_bragg_peak_of_the_cations": 0.792, "barriers_ev": {"electrons": -0.339, "holes": 2.476}, "r2scan_gap_at_one_k_point_ev": 2.201, "largest_force_left_ev_angstrom": 0.466, "structure_from_learned_potential": {"lattice_angstrom": [[9.228, 5.328, 0.0], [-9.228, 5.328, 0.0], [0.0, 0.0, 45.051]], "sites_fractional": [["Si", 0.0051, 0.5022, 0.6099], ["Si", 0.1694, 0.8356, 0.6091], ["Si", 0.0072, 0.0035, 0.6108], ["Si", 0.1622, 0.3284, 0.6085], ["Si", 0.3366, 0.6708, 0.6082], ["Si", 0.3379, 0.1691, 0.6072], ["Si", 0.4955, 0.4971, 0.6085], ["Si", 0.6679, 0.8341, 0.6107], ["Si", 0.5004, 0.9979, 0.6056], ["Si", 0.6684, 0.338, 0.6082], ["Si", 0.8348, 0.6681, 0.6083], ["Si", 0.8315, 0.1704, 0.6079], ["C", 0.1685, 0.6692, 0.5948], ["C", 0.3341, 0.9996, 0.5939], ["C", 0.1688, 0.1665, 0.5943], ["C", 0.3297, 0.499, 0.5949], ["C", 0.504, 0.8336, 0.5939], ["C", 0.5025, 0.3355, 0.5938], ["C", 0.6662, 0.667, 0.5953], ["C", 0.8367, 0.0022, 0.5967], ["C", 0.6657, 0.1689, 0.5938], ["C", 0.8373, 0.5019, 0.5951], ["C", 0.0023, 0.8359, 0.5953], ["C", 0.9991, 0.3344, 0.5944], ["Si", 0.1666, 0.667, 0.5528], ["Si", 0.3329, 0.9994, 0.5521], ["Si", 0.1666, 0.1664, 0.5525], ["Si", 0.3324, 0.4997, 0.5528], ["Si", 0.5009, 0.8329, 0.5522], ["Si", 0.5006, 0.334, 0.5522], ["Si", 0.6664, 0.667, 0.553], ["Si", 0.8342, 0.0, 0.5534], ["Si", 0.6666, 0.1673, 0.5521], ["Si", 0.8342, 0.5003, 0.5528], ["Si", 0.0004, 0.8341, 0.553], ["Si", 0.9999, 0.3338, 0.5526], ["C", 0.1667, 0.5, 0.5385], ["C", 0.3333, 0.8333, 0.5385], ["C", 0.1667, 1.0, 0.5385], ["C", 0.3333, 0.3333, 0.5385], ["C", 0.5, 0.6667, 0.5385], ["C", 0.5, 0.1667, 0.5385], ["C", 0.6667, 0.5, 0.5385], ["C", 0.8333, 0.8333, 0.5385], ["C", 0.6667, 1.0, 0.5385], ["C", 0.8333, 0.3333, 0.5385], ["C", 0.0, 0.6667, 0.5385], ["C", 0.0, 0.1667, 0.5385], ["Si", 0.1667, 0.5, 0.4965], ["Si", 0.3333, 0.8333, 0.4965], ["Si", 0.1667, 1.0, 0.4965], ["Si", 0.3333, 0.3333, 0.4965], ["Si", 0.5, 0.6667, 0.4965], ["Si", 0.5, 0.1667, 0.4965], ["Si", 0.6667, 0.5, 0.4965], ["Si", 0.8333, 0.8333, 0.4965], ["Si", 0.6667, 1.0, 0.4965], ["Si", 0.8333, 0.3333, 0.4965], ["Si", 0.0, 0.6667, 0.4965], ["Si", 0.0, 0.1667, 0.4965], ["C", 0.1667, 0.6667, 0.4825], ["C", 0.3333, 0.0, 0.4825], ["C", 0.1667, 0.1667, 0.4825], ["C", 0.3333, 0.5, 0.4825], ["C", 0.5, 0.8333, 0.4825], ["C", 0.5, 0.3333, 0.4825], ["C", 0.6667, 0.6667, 0.4825], ["C", 0.8333, 0.0, 0.4825], ["C", 0.6667, 0.1667, 0.4825], ["C", 0.8333, 0.5, 0.4825], ["C", 0.0, 0.8333, 0.4825], ["C", 0.0, 0.3333, 0.4825], ["Si", 0.1667, 0.6667, 0.4406], ["Si", 0.3333, 0.0, 0.4406], ["Si", 0.1667, 0.1667, 0.4406], ["Si", 0.3333, 0.5, 0.4406], ["Si", 0.5, 0.8333, 0.4406], ["Si", 0.5, 0.3333, 0.4406], ["Si", 0.6667, 0.6667, 0.4406], ["Si", 0.8333, 0.0, 0.4406], ["Si", 0.6667, 0.1667, 0.4406], ["Si", 0.8333, 0.5, 0.4406], ["Si", 0.0, 0.8333, 0.4406], ["Si", 0.0, 0.3333, 0.4406], ["C", 1.0, 0.5, 0.4268], ["C", 0.1667, 0.8333, 0.4268], ["C", 0.0, 0.0, 0.4268], ["C", 0.1667, 0.3333, 0.4268], ["C", 0.3333, 0.6667, 0.4268], ["C", 0.3333, 0.1667, 0.4268], ["C", 0.5, 0.5, 0.4268], ["C", 0.6667, 0.8333, 0.4268], ["C", 0.5, 1.0, 0.4268], ["C", 0.6667, 0.3333, 0.4268], ["C", 0.8333, 0.6667, 0.4268], ["C", 0.8333, 0.1667, 0.4268], ["Si", 1.0, 0.5, 0.3847], ["Si", 0.1667, 0.8333, 0.3847], ["Si", 0.0, 0.0, 0.3847], ["Si", 0.1667, 0.3333, 0.3847], ["Si", 0.3333, 0.6667, 0.3847], ["Si", 0.3333, 0.1667, 0.3847], ["Si", 0.5, 0.5, 0.3847], ["Si", 0.6667, 0.8333, 0.3847], ["Si", 0.5, 1.0, 0.3847], ["Si", 0.6667, 0.3333, 0.3847], ["Si", 0.8333, 0.6667, 0.3847], ["Si", 0.8333, 0.1667, 0.3847], ["C", 0.1667, 0.6667, 0.3707], ["C", 0.3333, 0.0, 0.3707], ["C", 0.1667, 0.1667, 0.3707], ["C", 0.3333, 0.5, 0.3707], ["C", 0.5, 0.8333, 0.3707], ["C", 0.5, 0.3333, 0.3707], ["C", 0.6667, 0.6667, 0.3707], ["C", 0.8333, 0.0, 0.3707], ["C", 0.6667, 0.1667, 0.3707], ["C", 0.8333, 0.5, 0.3707], ["C", 0.0, 0.8333, 0.3707], ["C", 0.0, 0.3333, 0.3707], ["H", 0.1667, 0.6667, 0.347], ["H", 0.3333, 0.0, 0.347], ["H", 0.1667, 0.1667, 0.347], ["H", 0.3333, 0.5, 0.347], ["H", 0.5, 0.8333, 0.347], ["H", 0.5, 0.3333, 0.347], ["H", 0.6667, 0.6667, 0.347], ["H", 0.8333, 0.0, 0.347], ["H", 0.6667, 0.1667, 0.347], ["H", 0.8333, 0.5, 0.347], ["H", 0.0, 0.8333, 0.347], ["H", 0.0, 0.3333, 0.347], ["Si", 0.0048, 0.4976, 0.9998], ["Si", 0.1689, 0.8317, 0.9993], ["Si", 0.9993, 0.9974, 0.9998], ["Si", 0.1633, 0.3288, 0.0002], ["Si", 0.3366, 0.6696, 0.0006], ["Si", 0.3369, 0.1721, 0.9983], ["Si", 0.5, 0.5048, 0.9998], ["Si", 0.666, 0.837, 0.9995], ["Si", 0.5027, 0.0064, 0.0003], ["Si", 0.6685, 0.3371, 0.9989], ["Si", 0.8349, 0.665, 0.0004], ["Si", 0.8309, 0.1672, 0.0012], ["C", 0.1685, 0.667, 0.0139], ["C", 0.3332, 0.002, 0.0128], ["C", 0.1673, 0.1648, 0.0134], ["C", 0.3309, 0.4993, 0.0137], ["C", 0.5007, 0.8373, 0.014], ["C", 0.502, 0.3372, 0.0132], ["C", 0.6686, 0.6696, 0.0136], ["C", 0.8344, 0.0011, 0.0139], ["C", 0.6666, 0.1706, 0.0144], ["C", 0.8368, 0.4995, 0.0135], ["C", 0.0022, 0.8325, 0.0135], ["C", 0.9997, 0.3314, 0.0145], ["Si", 0.1669, 0.6669, 0.0559], ["Si", 0.333, 0.0004, 0.0554], ["Si", 0.1669, 0.1663, 0.0556], ["Si", 0.3327, 0.4997, 0.0558], ["Si", 0.5002, 0.8342, 0.0559], ["Si", 0.5003, 0.3339, 0.0554], ["Si", 0.667, 0.6672, 0.0556], ["Si", 0.8336, 0.0, 0.0558], ["Si", 0.6665, 0.1675, 0.0561], ["Si", 0.8337, 0.4996, 0.0556], ["Si", 0.0006, 0.8333, 0.0557], ["Si", 1.0, 0.3331, 0.0562], ["C", 0.1667, 0.5, 0.0697], ["C", 0.3333, 0.8333, 0.0697], ["C", 0.1667, 1.0, 0.0697], ["C", 0.3333, 0.3333, 0.0697], ["C", 0.5, 0.6667, 0.0697], ["C", 0.5, 0.1667, 0.0697], ["C", 0.6667, 0.5, 0.0697], ["C", 0.8333, 0.8333, 0.0697], ["C", 0.6667, 1.0, 0.0697], ["C", 0.8333, 0.3333, 0.0697], ["C", 0.0, 0.6667, 0.0697], ["C", 0.0, 0.1667, 0.0697], ["Si", 0.1667, 0.5, 0.1118], ["Si", 0.3333, 0.8333, 0.1118], ["Si", 0.1667, 1.0, 0.1118], ["Si", 0.3333, 0.3333, 0.1118], ["Si", 0.5, 0.6667, 0.1118], ["Si", 0.5, 0.1667, 0.1118], ["Si", 0.6667, 0.5, 0.1118], ["Si", 0.8333, 0.8333, 0.1118], ["Si", 0.6667, 1.0, 0.1118], ["Si", 0.8333, 0.3333, 0.1118], ["Si", 0.0, 0.6667, 0.1118], ["Si", 0.0, 0.1667, 0.1118], ["C", 0.1667, 0.6667, 0.1258], ["C", 0.3333, 0.0, 0.1258], ["C", 0.1667, 0.1667, 0.1258], ["C", 0.3333, 0.5, 0.1258], ["C", 0.5, 0.8333, 0.1258], ["C", 0.5, 0.3333, 0.1258], ["C", 0.6667, 0.6667, 0.1258], ["C", 0.8333, 0.0, 0.1258], ["C", 0.6667, 0.1667, 0.1258], ["C", 0.8333, 0.5, 0.1258], ["C", 0.0, 0.8333, 0.1258], ["C", 0.0, 0.3333, 0.1258], ["Si", 0.1667, 0.6667, 0.1677], ["Si", 0.3333, 0.0, 0.1677], ["Si", 0.1667, 0.1667, 0.1677], ["Si", 0.3333, 0.5, 0.1677], ["Si", 0.5, 0.8333, 0.1677], ["Si", 0.5, 0.3333, 0.1677], ["Si", 0.6667, 0.6667, 0.1677], ["Si", 0.8333, 0.0, 0.1677], ["Si", 0.6667, 0.1667, 0.1677], ["Si", 0.8333, 0.5, 0.1677], ["Si", 0.0, 0.8333, 0.1677], ["Si", 0.0, 0.3333, 0.1677], ["C", 1.0, 0.5, 0.1815], ["C", 0.1667, 0.8333, 0.1815], ["C", 0.0, 0.0, 0.1815], ["C", 0.1667, 0.3333, 0.1815], ["C", 0.3333, 0.6667, 0.1815], ["C", 0.3333, 0.1667, 0.1815], ["C", 0.5, 0.5, 0.1815], ["C", 0.6667, 0.8333, 0.1815], ["C", 0.5, 1.0, 0.1815], ["C", 0.6667, 0.3333, 0.1815], ["C", 0.8333, 0.6667, 0.1815], ["C", 0.8333, 0.1667, 0.1815], ["Si", 1.0, 0.5, 0.2236], ["Si", 0.1667, 0.8333, 0.2236], ["Si", 0.0, 0.0, 0.2236], ["Si", 0.1667, 0.3333, 0.2236], ["Si", 0.3333, 0.6667, 0.2236], ["Si", 0.3333, 0.1667, 0.2236], ["Si", 0.5, 0.5, 0.2236], ["Si", 0.6667, 0.8333, 0.2236], ["Si", 0.5, 1.0, 0.2236], ["Si", 0.6667, 0.3333, 0.2236], ["Si", 0.8333, 0.6667, 0.2236], ["Si", 0.8333, 0.1667, 0.2236], ["C", 0.1667, 0.6667, 0.2376], ["C", 0.3333, 0.0, 0.2376], ["C", 0.1667, 0.1667, 0.2376], ["C", 0.3333, 0.5, 0.2376], ["C", 0.5, 0.8333, 0.2376], ["C", 0.5, 0.3333, 0.2376], ["C", 0.6667, 0.6667, 0.2376], ["C", 0.8333, 0.0, 0.2376], ["C", 0.6667, 0.1667, 0.2376], ["C", 0.8333, 0.5, 0.2376], ["C", 0.0, 0.8333, 0.2376], ["C", 0.0, 0.3333, 0.2376], ["H", 0.1667, 0.6667, 0.2613], ["H", 0.3333, 0.0, 0.2613], ["H", 0.1667, 0.1667, 0.2613], ["H", 0.3333, 0.5, 0.2613], ["H", 0.5, 0.8333, 0.2613], ["H", 0.5, 0.3333, 0.2613], ["H", 0.6667, 0.6667, 0.2613], ["H", 0.8333, 0.0, 0.2613], ["H", 0.6667, 0.1667, 0.2613], ["H", 0.8333, 0.5, 0.2613], ["H", 0.0, 0.8333, 0.2613], ["H", 0.0, 0.3333, 0.2613], ["Sm", 0.2135, 0.4973, 0.6733], ["O", 0.0579, 0.8696, 0.6985], ["O", 0.6693, 0.3348, 0.6451], ["O", 0.1719, 0.8446, 0.646], ["Zr", 0.6801, 0.1852, 0.9326], ["O", 0.0229, 0.4959, 0.9636], ["O", 0.6643, 0.8294, 0.6473], ["Sm", 0.0115, 0.2324, 0.8079], ["O", 0.992, 0.813, 0.9108], ["O", 0.946, 0.0565, 0.7284], ["O", 0.96, 0.63, 0.7559], ["O", 0.5695, 0.2547, 0.9064], ["Sm", 0.2177, 0.2578, 0.8652], ["O", 0.1925, 0.744, 0.8061], ["Sm", 0.5177, 0.6016, 0.8657], ["O", 0.4822, 0.4027, 0.7498], ["Sm", 0.2046, 0.7199, 0.7478], ["O", 0.2013, 0.6819, 0.6995], ["O", 0.1488, 0.1533, 0.9075], ["O", 0.3431, 0.1633, 0.6431], ["Sm", 0.2998, 0.608, 0.811], ["O", 0.5926, 0.9982, 0.9077], ["O", 0.7219, 0.8177, 0.851], ["Sm", 0.1853, 0.0042, 0.932], ["O", 0.9947, 0.9883, 0.963], ["O", 0.6258, 0.1254, 0.8442], ["Sm", 0.9894, 0.632, 0.9331], ["O", 0.3421, 0.4479, 0.8994], ["O", 0.8144, 0.1766, 0.6445], ["Sm", 0.4495, 0.3738, 0.8005], ["O", 0.6616, 0.8447, 0.9638], ["Sm", 0.6455, 0.6409, 0.6716], ["O", 0.4365, 0.1572, 0.7936], ["Sm", 0.4124, 0.133, 0.7406], ["O", 0.698, 0.4501, 0.7954], ["O", 0.0722, 0.3269, 0.7033], ["Sm", 0.4399, 0.8284, 0.6848], ["O", 0.2625, 0.1697, 0.7098], ["Sm", 0.737, 0.8317, 0.8024], ["O", 0.7763, 0.0613, 0.7906], ["Sm", 0.943, 0.1311, 0.677], ["O", 0.5157, 0.6228, 0.8023], ["Zr", 0.6258, 0.1572, 0.6677], ["O", 0.26, 0.5437, 0.7619], ["Sm", 0.1635, 0.2573, 0.7374], ["O", 0.3734, 0.7009, 0.8558], ["O", 0.2131, 0.036, 0.8498], ["Sm", 0.715, 0.0138, 0.7417], ["O", 0.3435, 0.6761, 0.964], ["O", 0.3151, 0.9537, 0.8986], ["Sm", 0.6851, 0.2247, 0.8], ["O", 0.4535, 0.3522, 0.8512], ["O", 0.4277, 0.0505, 0.6938], ["Sm", 0.7254, 0.4643, 0.7456], ["O", 0.8206, 0.169, 0.965], ["O", 0.5105, 0.0235, 0.9636], ["O", 0.1767, 0.187, 0.7838], ["O", 0.4544, 0.6285, 0.6974], ["Sm", 0.9406, 0.6046, 0.8075], ["Sm", 0.2091, 0.7684, 0.8662], ["Sm", 0.9671, 0.1436, 0.9331], ["O", 0.977, 0.1164, 0.8489], ["O", 0.6415, 0.5968, 0.9039], ["O", 0.8355, 0.6662, 0.6447], ["O", 0.8565, 0.2384, 0.9066], ["O", 0.2126, 0.9341, 0.7538], ["O", 0.5042, 0.9919, 0.6426], ["Sm", 0.1934, 0.987, 0.8005], ["O", 0.4949, 0.5162, 0.964], ["Sm", 0.9462, 0.8415, 0.7401], ["Sm", 0.2308, 0.4981, 0.9342], ["O", 0.1834, 0.6517, 0.9096], ["O", 0.3444, 0.685, 0.6442], ["Sm", 0.4602, 0.1461, 0.8662], ["O", 0.3418, 0.1812, 0.9618], ["O", 0.2255, 0.3943, 0.8275], ["O", 0.8452, 0.9582, 0.9035], ["O", 0.6597, 0.2259, 0.7471], ["Sm", 0.3992, 0.8538, 0.9312], ["Sm", 0.4839, 0.6311, 0.7453], ["O", 0.4701, 0.8448, 0.7381], ["O", 0.7154, 0.8005, 0.7526], ["Sm", 0.9932, 0.6649, 0.6765], ["Sm", 0.7688, 0.7756, 0.9335], ["O", 0.6694, 0.3387, 0.9621], ["O", 0.1724, 0.8241, 0.962], ["O", 0.1383, 0.3106, 0.6445], ["O", 0.0277, 0.0156, 0.6478], ["O", 0.8418, 0.6604, 0.964], ["O", 0.7829, 0.6141, 0.7075], ["Sm", 0.7511, 0.047, 0.8715], ["Sm", 0.9572, 0.8902, 0.8672], ["O", 0.989, 0.7033, 0.8525], ["O", 0.7015, 0.0559, 0.6945], ["O", 0.0218, 0.5113, 0.6464], ["O", 0.1478, 0.3158, 0.9638], ["Zr", 0.2246, 0.0297, 0.6753], ["Sm", 0.4994, 0.3918, 0.9282], ["O", 0.9457, 0.8412, 0.7965], ["O", 0.4843, 0.4865, 0.6443], ["O", 0.9252, 0.3819, 0.8074]]}, "structure_after_r2scan": {"lattice_angstrom": [[9.228, 5.328, 0.0], [-9.228, 5.328, 0.0], [0.0, 0.0, 45.051]], "sites_fractional": [["Si", 0.0044, 0.4997, 0.6083], ["Si", 0.1678, 0.8333, 0.6081], ["Si", 0.0059, 0.0008, 0.6091], ["Si", 0.1573, 0.3227, 0.6071], ["Si", 0.3345, 0.67, 0.6068], ["Si", 0.337, 0.1678, 0.6063], ["Si", 0.4897, 0.4939, 0.6079], ["Si", 0.6676, 0.8354, 0.6099], ["Si", 0.4979, 0.9969, 0.6047], ["Si", 0.6672, 0.3384, 0.6077], ["Si", 0.8336, 0.6666, 0.6072], ["Si", 0.8285, 0.1702, 0.6073], ["C", 0.1671, 0.6681, 0.5938], ["C", 0.3322, 0.9982, 0.5932], ["C", 0.1683, 0.1642, 0.5933], ["C", 0.3257, 0.4966, 0.5943], ["C", 0.5032, 0.8333, 0.5933], ["C", 0.5011, 0.3353, 0.5935], ["C", 0.6633, 0.6653, 0.5954], ["C", 0.836, 0.0026, 0.5962], ["C", 0.6631, 0.1683, 0.5933], ["C", 0.8362, 0.5007, 0.5944], ["C", 0.0006, 0.8337, 0.5944], ["C", 0.9965, 0.3317, 0.5934], ["Si", 0.1664, 0.6669, 0.5523], ["Si", 0.3325, 0.9992, 0.5518], ["Si", 0.1667, 0.166, 0.552], ["Si", 0.3315, 0.499, 0.5524], ["Si", 0.5009, 0.8329, 0.5519], ["Si", 0.5005, 0.3339, 0.552], ["Si", 0.6656, 0.6664, 0.5529], ["Si", 0.8341, 0.0002, 0.5531], ["Si", 0.6662, 0.1675, 0.5518], ["Si", 0.834, 0.4998, 0.5525], ["Si", 0.0004, 0.8337, 0.5525], ["Si", 0.9993, 0.3332, 0.5521], ["C", 0.1667, 0.5, 0.5385], ["C", 0.3333, 0.8333, 0.5385], ["C", 0.1667, 1.0, 0.5385], ["C", 0.3333, 0.3333, 0.5385], ["C", 0.5, 0.6667, 0.5385], ["C", 0.5, 0.1667, 0.5385], ["C", 0.6667, 0.5, 0.5385], ["C", 0.8333, 0.8333, 0.5385], ["C", 0.6667, 1.0, 0.5385], ["C", 0.8333, 0.3333, 0.5385], ["C", 0.0, 0.6667, 0.5385], ["C", 0.0, 0.1667, 0.5385], ["Si", 0.1667, 0.5, 0.4965], ["Si", 0.3333, 0.8333, 0.4965], ["Si", 0.1667, 1.0, 0.4965], ["Si", 0.3333, 0.3333, 0.4965], ["Si", 0.5, 0.6667, 0.4965], ["Si", 0.5, 0.1667, 0.4965], ["Si", 0.6667, 0.5, 0.4965], ["Si", 0.8333, 0.8333, 0.4965], ["Si", 0.6667, 1.0, 0.4965], ["Si", 0.8333, 0.3333, 0.4965], ["Si", 0.0, 0.6667, 0.4965], ["Si", 0.0, 0.1667, 0.4965], ["C", 0.1667, 0.6667, 0.4825], ["C", 0.3333, 0.0, 0.4825], ["C", 0.1667, 0.1667, 0.4825], ["C", 0.3333, 0.5, 0.4825], ["C", 0.5, 0.8333, 0.4825], ["C", 0.5, 0.3333, 0.4825], ["C", 0.6667, 0.6667, 0.4825], ["C", 0.8333, 0.0, 0.4825], ["C", 0.6667, 0.1667, 0.4825], ["C", 0.8333, 0.5, 0.4825], ["C", 0.0, 0.8333, 0.4825], ["C", 0.0, 0.3333, 0.4825], ["Si", 0.1667, 0.6667, 0.4406], ["Si", 0.3333, 0.0, 0.4406], ["Si", 0.1667, 0.1667, 0.4406], ["Si", 0.3333, 0.5, 0.4406], ["Si", 0.5, 0.8333, 0.4406], ["Si", 0.5, 0.3333, 0.4406], ["Si", 0.6667, 0.6667, 0.4406], ["Si", 0.8333, 0.0, 0.4406], ["Si", 0.6667, 0.1667, 0.4406], ["Si", 0.8333, 0.5, 0.4406], ["Si", 0.0, 0.8333, 0.4406], ["Si", 0.0, 0.3333, 0.4406], ["C", 1.0, 0.5, 0.4268], ["C", 0.1667, 0.8333, 0.4268], ["C", 0.0, 0.0, 0.4268], ["C", 0.1667, 0.3333, 0.4268], ["C", 0.3333, 0.6667, 0.4268], ["C", 0.3333, 0.1667, 0.4268], ["C", 0.5, 0.5, 0.4268], ["C", 0.6667, 0.8333, 0.4268], ["C", 0.5, 1.0, 0.4268], ["C", 0.6667, 0.3333, 0.4268], ["C", 0.8333, 0.6667, 0.4268], ["C", 0.8333, 0.1667, 0.4268], ["Si", 1.0, 0.5, 0.3847], ["Si", 0.1667, 0.8333, 0.3847], ["Si", 0.0, 0.0, 0.3847], ["Si", 0.1667, 0.3333, 0.3847], ["Si", 0.3333, 0.6667, 0.3847], ["Si", 0.3333, 0.1667, 0.3847], ["Si", 0.5, 0.5, 0.3847], ["Si", 0.6667, 0.8333, 0.3847], ["Si", 0.5, 1.0, 0.3847], ["Si", 0.6667, 0.3333, 0.3847], ["Si", 0.8333, 0.6667, 0.3847], ["Si", 0.8333, 0.1667, 0.3847], ["C", 0.1667, 0.6667, 0.3707], ["C", 0.3333, 0.0, 0.3707], ["C", 0.1667, 0.1667, 0.3707], ["C", 0.3333, 0.5, 0.3707], ["C", 0.5, 0.8333, 0.3707], ["C", 0.5, 0.3333, 0.3707], ["C", 0.6667, 0.6667, 0.3707], ["C", 0.8333, 0.0, 0.3707], ["C", 0.6667, 0.1667, 0.3707], ["C", 0.8333, 0.5, 0.3707], ["C", 0.0, 0.8333, 0.3707], ["C", 0.0, 0.3333, 0.3707], ["H", 0.1667, 0.6667, 0.347], ["H", 0.3333, 0.0, 0.347], ["H", 0.1667, 0.1667, 0.347], ["H", 0.3333, 0.5, 0.347], ["H", 0.5, 0.8333, 0.347], ["H", 0.5, 0.3333, 0.347], ["H", 0.6667, 0.6667, 0.347], ["H", 0.8333, 0.0, 0.347], ["H", 0.6667, 0.1667, 0.347], ["H", 0.8333, 0.5, 0.347], ["H", 0.0, 0.8333, 0.347], ["H", 0.0, 0.3333, 0.347], ["Si", 0.0017, 0.4994, 0.0004], ["Si", 0.1763, 0.8324, 0.0011], ["Si", 0.997, 0.9952, 0.0012], ["Si", 0.1653, 0.3284, 0.0007], ["Si", 0.3321, 0.6618, 0.0006], ["Si", 0.3346, 0.1677, 0.9998], ["Si", 0.5051, 0.5056, 1.0], ["Si", 0.662, 0.8386, 0.9998], ["Si", 0.5038, 0.0091, 0.0017], ["Si", 0.6706, 0.338, 0.0006], ["Si", 0.8386, 0.6655, 0.001], ["Si", 0.8321, 0.1674, 0.0024], ["C", 0.1679, 0.6637, 0.0147], ["C", 0.3359, 0.0035, 0.0149], ["C", 0.1657, 0.1632, 0.0141], ["C", 0.3342, 0.4973, 0.0139], ["C", 0.496, 0.8348, 0.014], ["C", 0.502, 0.3361, 0.0134], ["C", 0.6715, 0.6727, 0.0134], ["C", 0.8323, 0.9998, 0.0145], ["C", 0.6689, 0.1714, 0.0155], ["C", 0.8363, 0.5003, 0.0148], ["C", 0.0056, 0.8326, 0.0139], ["C", 0.0013, 0.3332, 0.0145], ["Si", 0.1667, 0.6659, 0.0562], ["Si", 0.3337, 0.0008, 0.0562], ["Si", 0.1665, 0.1659, 0.0559], ["Si", 0.3332, 0.4992, 0.0558], ["Si", 0.4988, 0.8334, 0.0559], ["Si", 0.5001, 0.3336, 0.0556], ["Si", 0.6677, 0.668, 0.0556], ["Si", 0.833, 0.9996, 0.0561], ["Si", 0.6668, 0.1677, 0.0566], ["Si", 0.8338, 0.4998, 0.0562], ["Si", 0.0012, 0.8332, 0.0559], ["Si", 0.0003, 0.3335, 0.0561], ["C", 0.1667, 0.5, 0.0697], ["C", 0.3333, 0.8333, 0.0697], ["C", 0.1667, 1.0, 0.0697], ["C", 0.3333, 0.3333, 0.0697], ["C", 0.5, 0.6667, 0.0697], ["C", 0.5, 0.1667, 0.0697], ["C", 0.6667, 0.5, 0.0697], ["C", 0.8333, 0.8333, 0.0697], ["C", 0.6667, 1.0, 0.0697], ["C", 0.8333, 0.3333, 0.0697], ["C", 0.0, 0.6667, 0.0697], ["C", 0.0, 0.1667, 0.0697], ["Si", 0.1667, 0.5, 0.1118], ["Si", 0.3333, 0.8333, 0.1118], ["Si", 0.1667, 1.0, 0.1118], ["Si", 0.3333, 0.3333, 0.1118], ["Si", 0.5, 0.6667, 0.1118], ["Si", 0.5, 0.1667, 0.1118], ["Si", 0.6667, 0.5, 0.1118], ["Si", 0.8333, 0.8333, 0.1118], ["Si", 0.6667, 1.0, 0.1118], ["Si", 0.8333, 0.3333, 0.1118], ["Si", 0.0, 0.6667, 0.1118], ["Si", 0.0, 0.1667, 0.1118], ["C", 0.1667, 0.6667, 0.1258], ["C", 0.3333, 0.0, 0.1258], ["C", 0.1667, 0.1667, 0.1258], ["C", 0.3333, 0.5, 0.1258], ["C", 0.5, 0.8333, 0.1258], ["C", 0.5, 0.3333, 0.1258], ["C", 0.6667, 0.6667, 0.1258], ["C", 0.8333, 0.0, 0.1258], ["C", 0.6667, 0.1667, 0.1258], ["C", 0.8333, 0.5, 0.1258], ["C", 0.0, 0.8333, 0.1258], ["C", 0.0, 0.3333, 0.1258], ["Si", 0.1667, 0.6667, 0.1677], ["Si", 0.3333, 0.0, 0.1677], ["Si", 0.1667, 0.1667, 0.1677], ["Si", 0.3333, 0.5, 0.1677], ["Si", 0.5, 0.8333, 0.1677], ["Si", 0.5, 0.3333, 0.1677], ["Si", 0.6667, 0.6667, 0.1677], ["Si", 0.8333, 0.0, 0.1677], ["Si", 0.6667, 0.1667, 0.1677], ["Si", 0.8333, 0.5, 0.1677], ["Si", 0.0, 0.8333, 0.1677], ["Si", 0.0, 0.3333, 0.1677], ["C", 1.0, 0.5, 0.1815], ["C", 0.1667, 0.8333, 0.1815], ["C", 0.0, 0.0, 0.1815], ["C", 0.1667, 0.3333, 0.1815], ["C", 0.3333, 0.6667, 0.1815], ["C", 0.3333, 0.1667, 0.1815], ["C", 0.5, 0.5, 0.1815], ["C", 0.6667, 0.8333, 0.1815], ["C", 0.5, 1.0, 0.1815], ["C", 0.6667, 0.3333, 0.1815], ["C", 0.8333, 0.6667, 0.1815], ["C", 0.8333, 0.1667, 0.1815], ["Si", 1.0, 0.5, 0.2236], ["Si", 0.1667, 0.8333, 0.2236], ["Si", 0.0, 0.0, 0.2236], ["Si", 0.1667, 0.3333, 0.2236], ["Si", 0.3333, 0.6667, 0.2236], ["Si", 0.3333, 0.1667, 0.2236], ["Si", 0.5, 0.5, 0.2236], ["Si", 0.6667, 0.8333, 0.2236], ["Si", 0.5, 1.0, 0.2236], ["Si", 0.6667, 0.3333, 0.2236], ["Si", 0.8333, 0.6667, 0.2236], ["Si", 0.8333, 0.1667, 0.2236], ["C", 0.1667, 0.6667, 0.2376], ["C", 0.3333, 0.0, 0.2376], ["C", 0.1667, 0.1667, 0.2376], ["C", 0.3333, 0.5, 0.2376], ["C", 0.5, 0.8333, 0.2376], ["C", 0.5, 0.3333, 0.2376], ["C", 0.6667, 0.6667, 0.2376], ["C", 0.8333, 0.0, 0.2376], ["C", 0.6667, 0.1667, 0.2376], ["C", 0.8333, 0.5, 0.2376], ["C", 0.0, 0.8333, 0.2376], ["C", 0.0, 0.3333, 0.2376], ["H", 0.1667, 0.6667, 0.2613], ["H", 0.3333, 0.0, 0.2613], ["H", 0.1667, 0.1667, 0.2613], ["H", 0.3333, 0.5, 0.2613], ["H", 0.5, 0.8333, 0.2613], ["H", 0.5, 0.3333, 0.2613], ["H", 0.6667, 0.6667, 0.2613], ["H", 0.8333, 0.0, 0.2613], ["H", 0.6667, 0.1667, 0.2613], ["H", 0.8333, 0.5, 0.2613], ["H", 0.0, 0.8333, 0.2613], ["H", 0.0, 0.3333, 0.2613], ["Sm", 0.221, 0.4846, 0.6708], ["O", 0.051, 0.8628, 0.6966], ["O", 0.6678, 0.3395, 0.6448], ["O", 0.1714, 0.8397, 0.645], ["Zr", 0.6862, 0.197, 0.9356], ["O", 0.0069, 0.499, 0.9642], ["O", 0.6692, 0.8383, 0.6466], ["Sm", 0.9976, 0.2189, 0.8065], ["O", 0.9615, 0.7818, 0.9114], ["O", 0.9291, 0.0516, 0.7287], ["O", 0.9421, 0.6164, 0.7551], ["O", 0.5852, 0.2802, 0.9093], ["Sm", 0.1951, 0.23, 0.8661], ["O", 0.1737, 0.7374, 0.8061], ["Sm", 0.4921, 0.5736, 0.8652], ["O", 0.4561, 0.382, 0.7477], ["Sm", 0.1871, 0.7001, 0.7469], ["O", 0.1935, 0.6689, 0.6985], ["O", 0.1711, 0.1577, 0.9122], ["O", 0.3454, 0.1632, 0.6422], ["Sm", 0.2823, 0.6003, 0.8119], ["O", 0.5994, 0.0209, 0.9078], ["O", 0.6962, 0.7975, 0.8513], ["Sm", 0.1574, 0.964, 0.9349], ["O", 0.9808, 0.978, 0.9647], ["O", 0.6067, 0.1086, 0.8442], ["Sm", 0.9102, 0.5582, 0.9264], ["O", 0.3107, 0.4401, 0.8978], ["O", 0.8055, 0.1774, 0.6435], ["Sm", 0.4155, 0.3525, 0.8003], ["O", 0.6437, 0.8494, 0.9639], ["Sm", 0.6421, 0.6392, 0.67], ["O", 0.4185, 0.139, 0.792], ["Sm", 0.3883, 0.1232, 0.7388], ["O", 0.674, 0.4376, 0.7945], ["O", 0.0494, 0.3229, 0.7014], ["Sm", 0.4294, 0.8275, 0.683], ["O", 0.2369, 0.1634, 0.7061], ["Sm", 0.7186, 0.819, 0.8016], ["O", 0.7559, 0.0485, 0.7915], ["Sm", 0.9281, 0.1162, 0.6754], ["O", 0.4966, 0.6096, 0.801], ["Zr", 0.6155, 0.1573, 0.6666], ["O", 0.233, 0.5107, 0.7616], ["Sm", 0.1497, 0.2613, 0.7368], ["O", 0.3653, 0.7029, 0.8565], ["O", 0.1867, 0.0001, 0.8533], ["Sm", 0.6959, 0.008, 0.741], ["O", 0.3289, 0.6491, 0.9639], ["O", 0.3134, 0.944, 0.9023], ["Sm", 0.6625, 0.2097, 0.7999], ["O", 0.4331, 0.3261, 0.8518], ["O", 0.4165, 0.05, 0.692], ["Sm", 0.7082, 0.4478, 0.7441], ["O", 0.8189, 0.1636, 0.9663], ["O", 0.5176, 0.036, 0.9653], ["O", 0.1674, 0.1731, 0.7836], ["O", 0.448, 0.6234, 0.6964], ["Sm", 0.9162, 0.5876, 0.8081], ["Sm", 0.1927, 0.7655, 0.868], ["Sm", 0.9623, 0.1347, 0.9338], ["O", 0.9563, 0.0989, 0.8486], ["O", 0.6183, 0.5765, 0.9036], ["O", 0.8359, 0.6659, 0.6432], ["O", 0.887, 0.2941, 0.9137], ["O", 0.1894, 0.9171, 0.7528], ["O", 0.4993, 0.9919, 0.6415], ["Sm", 0.1816, 0.9653, 0.8019], ["O", 0.5183, 0.5239, 0.964], ["Sm", 0.9374, 0.8337, 0.7389], ["Sm", 0.1774, 0.4829, 0.932], ["O", 0.1398, 0.6434, 0.9097], ["O", 0.3422, 0.6844, 0.6426], ["Sm", 0.46, 0.1365, 0.8727], ["O", 0.3319, 0.1656, 0.9636], ["O", 0.2173, 0.383, 0.828], ["O", 0.8327, 0.9456, 0.9042], ["O", 0.6429, 0.2079, 0.7459], ["Sm", 0.4081, 0.8505, 0.936], ["Sm", 0.4687, 0.6153, 0.7448], ["O", 0.449, 0.8302, 0.7394], ["O", 0.7015, 0.788, 0.7511], ["Sm", 0.9854, 0.6478, 0.6757], ["Sm", 0.7381, 0.7475, 0.9367], ["O", 0.6811, 0.3454, 0.964], ["O", 0.208, 0.8336, 0.9654], ["O", 0.1262, 0.2917, 0.6426], ["O", 0.0268, 0.0061, 0.6458], ["O", 0.8479, 0.6582, 0.9648], ["O", 0.775, 0.6059, 0.7063], ["Sm", 0.7233, 0.0123, 0.8688], ["Sm", 0.9271, 0.855, 0.8673], ["O", 0.9562, 0.6642, 0.855], ["O", 0.6829, 0.0464, 0.6927], ["O", 0.0239, 0.5031, 0.6444], ["O", 0.1561, 0.3147, 0.9644], ["Zr", 0.2105, 0.0244, 0.672], ["Sm", 0.4387, 0.3591, 0.93], ["O", 0.9283, 0.8248, 0.7989], ["O", 0.4662, 0.48, 0.6437], ["O", 0.9124, 0.3717, 0.806]]}, "definitions": "The barrier for holes is the channel's valence edge less the insulator's, and that for electrons is the insulator's conduction edge less the channel's. By our own rule, the glass's valence edge passes over one filled level for every 20 anions, which in oxides usually puts it 0.2 to 0.7 eV under the highest, and with nitrogen can put it further. Its conduction edge passes over up to as many empty levels that are spread over fewer than ten atoms.", "notes_on_the_results": {"caveats": ["Half or more of this design's stacks partly crystallised, so its mean barriers aren't those of a wholly amorphous insulator."]}, "run_times": ["r²SCAN and HSE06 on the channel's crystal in our DFT code (8 atoms): 8 s on 16 vCPUs (Intel Xeon).", "melt, quench and vibrations of the glass with PET-MAD, 6 runs (97 atoms): 1,424 to 1,512 s each on 4 vCPUs (AMD EPYC).", "r²SCAN relaxation of the glass in our DFT code, 6 runs (97 atoms): 124 to 376 s each on 16 vCPUs (AMD EPYC, Intel Xeon).", "levels of the glass in our DFT code, once with HSE06 and twice with dielectric-dependent PBE0, 6 runs (97 atoms): 243 to 1,049 s each on 16 vCPUs (AMD EPYC, Intel Xeon).", "melt and quench of the insulator on the channel with PET-MAD, 10 runs (269 atoms): 1,135 to 3,112 s each on 16 vCPUs (AMD EPYC).", "r²SCAN relaxation of the stack in our DFT code, 10 runs (365 atoms): 235 to 446 s each on 16 vCPUs (AMD EPYC)."]}